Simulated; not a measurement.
{"formula": "MnPdGe", "space_group": "P-62m", "property": "phonon-limited electrical resistivity", "method": {"name": "An attempt at harmonic phonons and their coupling to each spin's electrons by linear response in PBEsol, without spin–orbit coupling, and then at the Boltzmann equation with the spins held as they came out, whose result our own script scales to the converged plasma energies", "program": "dft"}, "notes": ["Magnons and disorder of the spins are left out. They add to the resistivity and mix the two spins' currents, the more so the nearer the ordering temperature is, which isn't calculated here.", "These numbers are for spins that are held in order, which can itself make directions differ. If the real crystal orders only below 300 K, or not at all, then at 300 K its current isn't polarised, and any disordered moments may scatter more than the phonons do.", "It's in PBEsol since the DFT code's linear response in r²SCAN doesn't take magnets.", "The remaining notes are on the crystal's structure and ground state.", "r²SCAN can give a metal moments that are too large, or that the real one lacks, and can choose the wrong order.", "r²SCAN's large moments on Mn made several metals' volumes over 5% too large in our tests."], "caution": "Some of these results are doubtful; see the notes after them.", "values": {"resistivity_300K_microohm_cm": null}, "structure": {"cell": {"a": 6.617, "c": 3.653}, "sites": [["Mn", "3f", 0.4112, 0, 0], ["Pd", "3g", 0.7396, 0, 0.5], ["Ge", "1a", 0, 0, 0], ["Ge", "2d", "1/3", "2/3", 0.5]], "relaxed_in": "r²SCAN", "starting_structure": "a measured one from the Crystallography Open Database"}, "ground_state": {"method": "r²SCAN", "program": "dft", "energy_above_hull_meV_per_atom": 0, "magnetic_order": "ferromagnetic"}, "notes_on_the_results": {"notes": ["No value is given. PBEsol relaxes it to a rather different crystal.", "The run's numbers follow all the same. They may be far off.", "The DFT code relaxed the crystal again in PBEsol, starting from the ground state's magnetic order, where its volume is 7.8% smaller, its cell's proportions change by 30% and its atoms move by up to 0.23 Å. The moments within its atoms' spheres are 15% below the ground state's, and its net moment is 3.34 μB per formula unit, against the ground state's 3.65. Linear response gave its harmonic phonons and their coupling to each spin's electrons, on a mesh that stands for a supercell 12 Å wide.", "With the spins held as they came out, the Boltzmann equation gives a perfect crystal 24.6 μΩ cm from phonons at 300 K, as the inverse of its mean conductivity. It is 26.2 in the plane of a and b, and 22.0 along c. The mean free path, weighted by the current, is 13.1 nm.", "Carriers, in PBEsol: those of the majority spin have a plasma energy of 3.30 eV and 0.12 states per eV per atom, with λ = 0.27 and λ_tr = 0.27. Those of the minority have a plasma energy of 1.42 eV and 0.24 states per eV per atom, with λ = 0.41 and λ_tr = 0.53. λ_tr counts each collision by how much it turns the current.", "By Ziman's formula, each spin's conductivity goes as its plasma energy squared over λ_tr. If only phonons scatter, and no collision flips a spin, the current's spin polarisation is then +82% in the mean over directions, and runs from +62% to +95% with the direction.", "By Drude's formula, the resistivity is scaled from the plasma energies on the Fermi surface's mesh to the converged ones. On half as many points along each axis of that mesh, it differs by up to 8%. For any spin that carries much of the current, the full mesh's density of states is within 3% of the converged one. The phonons' own mesh wasn't refined."], "on_the_method": {"known_error": "It leaves out magnons and disorder of the spins, and in our tests it gave 0.24 to 0.79 times the measured resistivities of seven magnets that are ordered at 300 K, and Fe's current a polarisation of 21%, against 77% measured in a film (arXiv:2412.20531). Those runs had passed the checks that this one failed."}}, "run_times": {"this_property": ["PBEsol single point, 2 runs (9 atoms, spin-polarised): 12 s (112 k-points) and 27 s (833 k-points) on 4 vCPUs (AMD EPYC).", "PBEsol relaxation (9 atoms, 360 k-points, spin-polarised, 11 steps): 37 s on 16 vCPUs (AMD EPYC).", "PBEsol relaxation (9 atoms, 324 k-points, spin-polarised, 5 steps): 28 s on 4 vCPUs (AMD EPYC).", "PBEsol DFPT electron–phonon coupling with its ground state and Boltzmann resistivity (9 atoms, 432 k-points, 16-point q-mesh, 5,488-point fine k- and q-mesh, spin-polarised): 47 min on 60 vCPUs (AMD EPYC).", "Together these used 47 vCPU-hours."]}}